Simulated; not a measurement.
{"formula": "Ce3Si2S8Br", "space_group": "C2/c", "property": "magnetic ground state among collinear orders", "method": {"name": "r²SCAN", "program": "dft", "known_error": "On compounds of Ce, Yb and the actinides in our tests, it told rightly whether a magnet has a net moment or is an antiferromagnet in 29 of 41, and gave moments to 30 of 43 that have no magnetic order."}, "notes": ["The moments are spins alone, and a site's is that within a sphere whose radius is about 0.4 of its atom's shortest bond.", "A label such as Ce1 counts that element's sites, in the structure's order.", "r²SCAN leaves the 4f electron of trivalent Ce at the Fermi level, which can make an insulator a metal. A partly filled 4f shell has several states in r²SCAN, and a calculation can end in one that is up to 0.1 eV per atom above the lowest.", "The moment on Ce is the spin alone, without the orbital moment, which opposes the spin and is usually larger."], "caution": "Some of these results are doubtful; see the notes after them.", "structure": {"cell": {"a": 15.817, "b": 7.783, "c": 11.015, "beta": 97.07}, "sites": [["Ce", "4e", 0, 0.1093, 0.25], ["Ce", "8f", 0.1953, 0.3778, 0.6845], ["Si", "8f", 0.1603, 0.0334, 0.0307], ["S", "8f", 0.067, 0.1549, 0.5506], ["S", "8f", 0.1457, 0.2473, 0.1434], ["S", "8f", 0.1489, 0.0924, 0.8421], ["S", "8f", 0.2167, 0.4288, 0.4151], ["Br", "4e", 0, 0.5055, 0.25]], "relaxed_in": "r²SCAN", "starting_structure": "a measured one from the Crystallography Open Database"}, "values": {"magnetic_order": "ferrimagnetic", "kind_of_order_is_decided_in_this_method": false, "net_moment_μB_per_formula_unit": 1.0, "magnetisation_T": 0.035, "site_moments_μB": {"Ce1": 1.0, "Ce2": [0.99, -0.99]}}, "ground_state": {"method": "r²SCAN", "program": "dft", "energy_above_hull_meV_per_atom": 0}, "notes_on_the_results": {"notes": ["By their coarse meshes of k-points, the list's energies can be several meV off.", "The magnetic order is undecided, since the lowest states are too close to rank with confidence. One of them has a net moment of 2.0 μB per formula unit, and the values are for another. Spins are opposed in all of the Ce2–Ce2 pairs at 4.43 Å and in half of the Ce1–Ce2 pairs at 4.79 Å. The pairs that S or Br bridges at over 140° are Ce–S–Ce at 5.83 Å (153°), all parallel; and Ce–Br–Ce at 6.51 Å (149°), all opposed.", "This is the lowest state found from 21 collinear starts. The list's distances and energies, per Ce, are from rougher runs with fewer k-points, on the structure relaxed from parallel spins. With the full k-points, and relaxed only where that promised a gain, this state lies 1.3 meV per Ce below parallel spins. Relaxing this order promised next to no gain, so its structure is the one to which the parallel start relaxed. The order that is lowest in the list ends 1.6 meV per Ce above this one. The list leaves out further states, from −17.1 up.", "Beside the open 4f shell of trivalent Ce, the gap in r²SCAN usually opens at the 4f levels, and one of this size was typically a third of HSE06's in our tests."]}}